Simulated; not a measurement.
{"formula": "C4H10Cl2FeN2", "space_group": "C2/c", "property": "band gap", "method": {"name": "HSE06, without phonons or spin–orbit coupling", "program": "dft", "known_error": "In our tests on 44 magnetic insulators of 3d metals, HSE06 missed the measured gap, mostly an edge of absorption, by 0.7 eV on average, and was usually too wide."}, "notes": ["Excitations within a partly filled d shell can absorb light far below this gap.", "Coordinates of k are in the reciprocal axes of the conventional cell.", "The remaining notes are on the crystal's structure and ground state.", "r²SCAN+rVV10 can choose the wrong magnetic order, or give one to a crystal that really has none."], "caution": "The crystal's structure or ground state is in some doubt; see the notes after the results.", "structure": {"cell": {"a": 9.336, "b": 12.829, "c": 6.363, "beta": 91.49}, "sites": [["N", "8f", 0.1484, 0.1703, 0.4277], ["H", "8f", -0.0072, 0.2768, 0.5236], ["H", "8f", 0.1078, 0.3226, 0.326], ["H", "8f", 0.145, 0.1307, 0.5675], ["H", "8f", 0.168, 0.41, 0.6646], ["H", "8f", 0.1969, 0.2874, 0.7862], ["Fe", "4e", 0, 0.072, 0.25], ["C", "8f", 0.1035, 0.2783, 0.4724], ["C", "8f", 0.2008, 0.3296, 0.6375], ["Cl", "8f", 0.1475, 0.0721, 0.9266]], "relaxed_in": "r²SCAN+rVV10", "starting_structure": "a measured one from the Crystallography Open Database"}, "values": {"band_gap_eV": 3.75, "gap_type": "direct", "valence_top_at": "zone-boundary point k = (0, 1, 0)", "conduction_bottom_at": "zone-boundary point k = (0, 1, 0)", "least_direct_gap_eV": 3.75}, "ground_state": {"method": "r²SCAN+rVV10", "program": "dft", "energy_above_hull_meV_per_atom": 138, "band_gap_eV": 0.97, "magnetic_order": "ferromagnetic", "kind_of_order_is_decided_in_this_method": false}, "notes_on_the_results": {"notes": ["Both edges belong to the minority spin.", "The valence bands are as high at Γ, to within 0.01 eV.", "The remaining notes are on the crystal's structure and ground state.", "The magnetic order is undecided, since an order that lay near or below parallel spins in rougher runs has no final run on this structure."]}, "run_times": {"this_property": ["HSE06 single point with band energies (38 atoms, 24 k-points, bands at 4 k-points, spin-polarised): 1.9 min on 16 vCPUs (AMD EPYC)."]}}